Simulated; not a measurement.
{"formula": "Ga3AlAs4", "space_group": "P-43m", "property": "a dopant's or impurity's charge states, levels and formation energy", "of": {"defect": "Au on Ga's site"}, "series": ["Guests on Ga's site in Ga3AlAs4 (P-43m)", "Au on Ga's site in different crystals"], "results": {"r²SCAN": {"method": {"name": "r²SCAN supercell at one k-point, searched from several starting structures in PBEsol, corrected for its size, and set against HSE06's band edges", "program": "VASP 6.6.1 for the supercells and the alignment of the band edges, and our DFT code for the host's permittivities, gap in HSE06 and competing phases, with our own scripts for the search, the relaxations and the size correction", "known_error": "As it's run here, against 33 measured levels of 4d and 5d metals on a site (21 in Si or Ge), this method was 0.18 eV off on average, or 14% of the gap (35% at worst), and mostly too high, where guessing mid-gap is 26% off. Any that it didn't find in the gap (5) count as at its edge. That passed our mark. The tests of the method as it's run here weren't blind: the calculation, and our rules for which values count, were refined after results on those cases had been seen, though nothing was fitted to them. Formation energies were checked only for 8 interstitial 3d metals in Si, and were 0.43 eV (16%) from measured ones on average, and mostly too low.", "formation_energies": "They are VASP's, all raised by 0.03 eV, which is our DFT code's difference from it on single points at a charge of −1, each with its own elements. That is because VASP's PAW files here are lighter."}, "values": {"host_band_gap_in_HSE06_eV": 1.67, "stable_charges": [0, -1, -2], "transition_levels": [{"charges": "0/-1", "above_valence_band_eV": 0.44, "below_conduction_band_eV": 1.23}, {"charges": "-1/-2", "above_valence_band_eV": 0.86, "below_conduction_band_eV": 0.81}], "formation_energy_with_fermi_level_at_valence_band_top_eV": {"+1": 1.87, "0": 1.81, "-1": 2.25, "-2": 3.11}, "formation_energy_with_fermi_level_in_mid_gap_eV": 1.41, "growth_for_these_energies": {"favours_the_defect": "most", "chemical_potentials_from_elements_at_0_K_eV": {"Au": 0.0, "Ga": -0.83}, "in_equilibrium_with": ["elemental Au", "solid Au₂As₃ (structure by analogy)", "solid GaAs from the Materials Project"]}, "unpaired_electrons": {"0": null, "-1": 1, "-2": 0}, "capture_of_a_carrier": {"charge_before": -2, "captures": "hole", "zero_phonon_line_eV": 0.86, "relaxation_energy_eV": 0.15, "mean_phonon_energy_meV": 21, "huang_rhys_factor": 7.2, "classical_barrier_to_nonradiative_capture_eV": 0.83, "emission_peak_if_radiative_eV": 0.71, "emission_width_at_300_K_eV": 0.21}}, "bader_charges": {"method": "Bader's partition of r²SCAN's density in our DFT code, on VASP's structures and spins, in units of e. They are usually much smaller than formal charges.", "by_the_cell's_charge": {"0": {"guest": -0.23, "atom_that_it_replaces": 0.77, "nearest_neighbours": [{"element": "As", "count": 4, "mean_charge": -0.86, "in_the_perfect_crystal": -1.1}]}, "−1": {"guest": -0.26, "atom_that_it_replaces": 0.77, "nearest_neighbours": [{"element": "As", "count": 4, "mean_charge": -0.94, "in_the_perfect_crystal": -1.1}]}, "−2": {"guest": -0.33, "atom_that_it_replaces": 0.77, "nearest_neighbours": [{"element": "As", "count": 4, "mean_charge": -1.0, "in_the_perfect_crystal": -1.1}]}}}, "second_code": {"method": "Our DFT code repeated the stable states in r²SCAN as single points on VASP's structures and spins, with its own PAW files and its own energies of the elements. It then searched each for a lower electronic state, with the spin free and the atoms held. The structures, the band edges, any change in a larger supercell and any hydrogen-like estimate are taken from the first calculation, so those aren't checked.", "levels_above_valence_band": {"(0/−1)": {"VASP_eV": 0.44, "dft_eV": 0.44, "difference_as_percent_of_the_gap": 0.1}, "(−1/−2)": {"VASP_eV": 0.86, "dft_eV": 0.86, "difference_as_percent_of_the_gap": -0.2}}, "formation_energy_from_the_elements_in_mid_gap": {"VASP_eV": 2.21, "dft_eV": 2.24, "difference_as_percent": 1.4}, "search_by_charge": {"0": "It found no state more than 0.05 eV lower.", "−1": "It found no state more than 0.05 eV lower.", "−2": "It found no state more than 0.05 eV lower."}}, "g0w0": {"method": "Our DFT code ran G₀W₀ from r²SCAN, without spin–orbit coupling, on the host's own cell, with a k-mesh of 3×3×3, and on the defect's closed shells, with the supercell's 48 sites and one k-point. A closed shell's quasiparticle gives the level with the atoms held, and our own code corrects that for the cell's size, taking its charge as a point. VASP's energy of the relaxation that follows is added where an electron leaves, and subtracted where one arrives. A level that takes several electrons at once is the mean of its steps. These levels weren't converged in the cell's size or checked against measurements, and a d or f level can depend strongly on the functional from which G₀W₀ starts.", "host's_gap_eV": 1.77, "levels": {"(0/−1)": {"r²SCAN's_level_as_percent_of_HSE06's_gap": 26, "G₀W₀'s_level_above_its_valence_band_eV": 0.51, "as_percent_of_its_gap": 29, "steps": [{"from_charge": 0, "to_charge": -1, "G₀W₀'s_level_with_the_atoms_held_eV": 0.65, "r²SCAN's_relaxation_energy_eV": 0.15}]}, "(−1/−2)": {"r²SCAN's_level_as_percent_of_HSE06's_gap": 51, "G₀W₀'s_level_above_its_valence_band_eV": 0.89, "as_percent_of_its_gap": 50, "steps": [{"from_charge": -2, "to_charge": -1, "G₀W₀'s_level_with_the_atoms_held_eV": 0.74, "r²SCAN's_relaxation_energy_eV": 0.15}]}}}}, "HSE06": {"method": {"name": "HSE06 supercell at one k-point, with the atoms relaxed from where r²SCAN left them after a search in PBEsol, and corrected for its size", "program": "Our DFT code, after the semilocal runs in VASP 6.6.1, with our own scripts for the search, the relaxations and the size correction", "known_error": "As it's run here, against 33 measured levels of 4d and 5d metals on a site (21 in Si or Ge), this method was 0.12 eV off on average, or 10% of the gap (32% at worst), and mostly too high, where guessing mid-gap is 26% off. Any that it didn't find in the gap (6) count as at its edge. That passed our mark. The tests of the method as it's run here weren't blind: the calculation, and our rules for which values count, were refined after results on those cases had been seen, though nothing was fitted to them."}, "values": {"host_band_gap_eV": 1.67, "stable_charges": [0, -1, -2], "transition_levels": [{"charges": "0/-1", "above_valence_band_eV": 0.4, "below_conduction_band_eV": 1.27}, {"charges": "-1/-2", "above_valence_band_eV": 0.81, "below_conduction_band_eV": 0.86}], "capture_of_a_carrier": {"charge_before": -1, "captures": "electron", "zero_phonon_line_eV": 0.86, "relaxation_energy_eV": 0.18, "mean_phonon_energy_meV": 24, "huang_rhys_factor": 7.6, "classical_barrier_to_nonradiative_capture_eV": 0.66, "emission_peak_if_radiative_eV": 0.69, "emission_width_at_300_K_eV": 0.23}}}, "DD-RSH-CAM": {"method": {"name": "DD-RSH-CAM supercell at one k-point, with the atoms relaxed from where r²SCAN left them after a search in PBEsol, and corrected for its size", "program": "Our DFT code, after the semilocal runs in VASP 6.6.1, with our own scripts for the search, the relaxations and the size correction", "known_error": "As it's run here, against 31 measured levels of 4d and 5d metals on a site (21 in Si or Ge), this method was 0.17 eV off on average, or 13% of the gap (32% at worst), and mostly too high, where guessing mid-gap is 25% off. Any that it didn't find in the gap (6) count as at its edge. That passed our mark. It gave no value for 2 more. The tests of the method as it's run here weren't blind: the calculation, and our rules for which values count, were refined after results on those cases had been seen, though nothing was fitted to them."}, "values": {"host_band_gap_eV": 1.89, "stable_charges": [0, -1, -2], "transition_levels": [{"charges": "0/-1", "above_valence_band_eV": 0.44, "below_conduction_band_eV": 1.45}, {"charges": "-1/-2", "above_valence_band_eV": 0.83, "below_conduction_band_eV": 1.06}], "capture_of_a_carrier": {"charge_before": -1, "captures": "electron", "zero_phonon_line_eV": 1.06, "relaxation_energy_eV": 0.18, "mean_phonon_energy_meV": 24, "huang_rhys_factor": 7.5, "classical_barrier_to_nonradiative_capture_eV": 1.09, "emission_peak_if_radiative_eV": 0.88, "emission_width_at_300_K_eV": 0.23}}}}, "agreement": "The functionals r²SCAN, HSE06 and DD-RSH-CAM agree that this defect can turn negative (an acceptor level), and that it is stable at a charge of 0, −1 and −2. A level counts here however deep it is, and needn't dope the crystal. Of the levels that can be compared, (−1/−2) differs most: r²SCAN, HSE06 and DD-RSH-CAM put it 51%, 49% and 44% of the way up their gaps, and differ by 7% of the gap. These results aren't independent: the hybrids start from r²SCAN's structures and spins, or from each other's, and try no other charge, and r²SCAN takes HSE06's band edges.", "formation_energy_from_the_elements_in_mid_gap": {"about": "The guest comes from its element at 0 K, and any atom that it replaces returns to its own, so no compound limits their chemical potentials. The Fermi level is in the middle of HSE06's gap, and each method has its own lowest charge there. The elements have r²SCAN's structures and magnetic orders in each method, but for weak moments and moves worth under 0.05 eV, and any change that r²SCAN found in a larger supercell is added in each. Unless it's noted otherwise, the r²SCAN and rev-vdW-DF2 values are VASP's, shifted by our DFT code's difference from it on single points in r²SCAN. The HSE06 value comes from the same code and supercells as its levels, with no dispersion forces. The rev-vdW-DF2 value comes from single points in VASP on r²SCAN's structures and spins, at each charge within 0.5 eV of the lowest in r²SCAN. HSE06's and rev-vdW-DF2's formation energies haven't been checked against measurements. The charge in mid-gap is −1 in r²SCAN, −2 in HSE06, −1 in rev-vdW-DF2.", "r²SCAN": {"program": "VASP, shifted towards our DFT code", "charge": -1, "energy_eV": 2.24}, "HSE06": {"program": "our DFT code", "charge": -2, "energy_eV": 2.31, "by_charge_with_fermi_level_at_valence_band_top_eV": {"0": 2.77, "−1": 3.17, "−2": 3.98}}, "rev-vdW-DF2": {"program": "VASP, shifted towards our DFT code", "charge": -1, "energy_eV": 2.07}, "agreement": {"on_the_sign": "they agree", "spread_eV": 0.24, "spread_as_percent_of_the_mean_size": 11}}, "explaining_quantities": {"about": "These are for the first supercell, and the charges that came out stable, except those whose energy is only an estimate. Each functional relaxes from the last one's structure, and stops once it's predicted to gain under 8 meV more (16 in r²SCAN, after its first step), so distances may be a few hundredths of an Å off its own minimum, or still the last one's. One k-point can split bonds that should be equal, by as much as 6% for a soft centre in a narrow gap, and so a splitting of that size doesn't show a real distortion. A guest's move off its site may be false too. Orbitals are Kohn–Sham ones at the supercell's one k-point, which misses the band edges, and count from that functional's own valence-band top with no correction for the cell's charge, so they aren't transition levels. The nearest atoms needn't all be bonded.", "host_band_edges_on_r²SCAN's_structure_with_the_mean_potentials_aligned": {"r²SCAN": {"valence_band_top_eV": 0.0, "conduction_band_bottom_eV": 1.28}, "HSE06": {"valence_band_top_eV": -0.18, "conduction_band_bottom_eV": 1.49}}, "host_static_permittivity_in_r²SCAN_principal_values": [12.6, 12.6, 12.6], "r²SCAN": {"moments_and_shares": "within VASP's atomic spheres", "nearest_atoms_of_the_replaced_atom_Å": {"As": [2.46, 2.46, 2.46, 2.46]}, "by_charge": {"0": {"is_settled": false, "nearest_atoms_Å": {"As": [2.51, 2.51, 2.52, 2.52]}, "guest_off_its_site_Å": 0.01, "largest_move_of_a_host_atom_Å": 0.18, "the_cell's_moment_μB": 0, "highest_filled_orbital": {"eV": -0.19, "percent_on_the_guest": 20}, "lowest_empty_orbital": {"eV": 0.21, "percent_on_the_guest": 28}}, "-1": {"nearest_atoms_Å": {"As": [2.51, 2.52, 2.52, 2.52]}, "guest_off_its_site_Å": 0.01, "largest_move_of_a_host_atom_Å": 0.11, "the_cell's_moment_μB": 1, "moment_on_the_guest_μB": 0.18, "highest_filled_orbital": {"eV": 0.11, "percent_on_the_guest": 28}, "lowest_empty_orbital": {"eV": 0.41, "percent_on_the_guest": 32}}, "-2": {"nearest_atoms_Å": {"As": [2.5, 2.51, 2.51, 2.52]}, "guest_off_its_site_Å": 0.02, "largest_move_of_a_host_atom_Å": 0.07, "the_cell's_moment_μB": 0, "highest_filled_orbital": {"eV": 0.31, "percent_on_the_guest": 32}, "lowest_empty_orbital": {"eV": 2.04, "percent_on_the_guest": 1}}}}, "HSE06": {"moments_and_shares": "Hirshfeld's and Voronoi's, in our DFT code", "nearest_atoms_of_the_replaced_atom_Å": {"As": [2.46, 2.46, 2.46, 2.46]}, "by_charge": {"0": {"no_atom_moved_in_this_functional": true, "nearest_atoms_Å": {"As": [2.51, 2.51, 2.52, 2.52]}, "guest_off_its_site_Å": 0.01, "largest_move_of_a_host_atom_Å": 0.18, "the_cell's_moment_μB": 0, "highest_filled_orbital": {"eV": -0.24, "percent_on_the_guest": 13}, "lowest_empty_orbital": {"eV": 0.52, "percent_on_the_guest": 20}}, "-1": {"no_atom_moved_in_this_functional": true, "nearest_atoms_Å": {"As": [2.51, 2.52, 2.52, 2.52]}, "guest_off_its_site_Å": 0.01, "largest_move_of_a_host_atom_Å": 0.11, "the_cell's_moment_μB": 1, "moment_on_the_guest_μB": 0.23, "highest_filled_orbital": {"eV": 0.05, "percent_on_the_guest": 19}, "lowest_empty_orbital": {"eV": 0.72, "percent_on_the_guest": 22}}, "-2": {"no_atom_moved_in_this_functional": true, "nearest_atoms_Å": {"As": [2.5, 2.51, 2.51, 2.52]}, "guest_off_its_site_Å": 0.02, "largest_move_of_a_host_atom_Å": 0.07, "the_cell's_moment_μB": 0, "highest_filled_orbital": {"eV": 0.23, "percent_on_the_guest": 20}, "lowest_empty_orbital": {"eV": 2.38, "percent_on_the_guest": 1}}}}, "DD-RSH-CAM": {"moments_and_shares": "Hirshfeld's and Voronoi's, in our DFT code", "nearest_atoms_of_the_replaced_atom_Å": {"As": [2.46, 2.46, 2.46, 2.46]}, "by_charge": {"0": {"nearest_atoms_Å": {"As": [2.51, 2.51, 2.51, 2.51]}, "guest_off_its_site_Å": 0.01, "largest_move_of_a_host_atom_Å": 0.19, "the_cell's_moment_μB": 0, "highest_filled_orbital": {"eV": -0.23, "percent_on_the_guest": 12}, "lowest_empty_orbital": {"eV": 0.62, "percent_on_the_guest": 18}}, "-1": {"no_atom_moved_in_this_functional": true, "nearest_atoms_Å": {"As": [2.51, 2.52, 2.52, 2.52]}, "guest_off_its_site_Å": 0.01, "largest_move_of_a_host_atom_Å": 0.11, "the_cell's_moment_μB": 1, "moment_on_the_guest_μB": 0.22, "highest_filled_orbital": {"eV": 0.06, "percent_on_the_guest": 16}, "lowest_empty_orbital": {"eV": 0.79, "percent_on_the_guest": 20}}, "-2": {"no_atom_moved_in_this_functional": true, "nearest_atoms_Å": {"As": [2.5, 2.51, 2.51, 2.52]}, "guest_off_its_site_Å": 0.02, "largest_move_of_a_host_atom_Å": 0.07, "the_cell's_moment_μB": 0, "highest_filled_orbital": {"eV": 0.23, "percent_on_the_guest": 18}, "lowest_empty_orbital": {"eV": 2.42, "percent_on_the_guest": 1}}}}}, "structure": {"host": {"relaxed_in": "r²SCAN", "relaxed_by": "our DFT code", "cell": {"a": 5.671}, "sites": [["Ga", "3c", 0, 0.5, 0.5], ["Al", "1a", 0, 0, 0], ["As", "4e", 0.2498, 0.2498, 0.2498]], "starting_structure": "an ordered model of a disordered alloy, made by putting other elements into a structure from the Materials Project or the Crystallography Open Database and relaxing it with the learned potential PET-OMat"}, "defect_in_r²SCAN": {"supercell_vectors_Å": [[-5.671, -5.671, 5.671], [-5.671, 5.671, 5.671], [-5.671, 0.0, -11.342]], "the_16_nearest_atoms_from_the_guest_by_charge_Å": {"0, not settled": [["As", 1.52, -1.3, -1.51], ["As", -1.52, -1.3, 1.52], ["As", 1.51, 1.32, 1.52], ["As", -1.52, 1.32, -1.52], ["Al", 0.0, -2.75, -2.82], ["Ga", -2.83, -2.74, 0.01], ["Al", 0.0, -2.75, 2.82], ["Ga", 2.83, -2.74, -0.01], ["Ga", 2.82, 2.77, 0.01], ["Ga", -2.82, 2.77, -0.01], ["Al", -0.01, 2.77, -2.82], ["Al", 0.01, 2.78, 2.83], ["Ga", 2.93, -0.02, 2.93], ["Ga", -2.93, -0.02, -2.94], ["Ga", -2.96, 0.02, 2.92], ["Ga", 2.96, 0.01, -2.92]], "-1": [["As", 1.49, -1.38, -1.48], ["As", -1.48, -1.38, 1.49], ["As", -1.49, 1.39, -1.48], ["As", 1.48, 1.39, 1.5], ["Ga", 2.83, 2.8, 0.03], ["Al", 0.02, -2.79, -2.83], ["Al", -0.02, 2.81, -2.82], ["Ga", 2.83, -2.8, -0.03], ["Ga", -2.83, -2.8, 0.03], ["Al", -0.02, -2.8, 2.84], ["Ga", -2.83, 2.8, -0.03], ["Al", 0.02, 2.81, 2.83], ["Ga", -2.88, 0.02, -2.88], ["Ga", 2.9, -0.02, -2.87], ["Ga", 2.88, 0.01, 2.89], ["Ga", -2.9, -0.02, 2.88]], "-2": [["As", 1.44, -1.45, -1.44], ["As", -1.44, -1.45, 1.46], ["As", -1.44, 1.46, -1.44], ["As", 1.44, 1.46, 1.46], ["Ga", 2.83, -0.05, -2.81], ["Ga", -2.82, 0.06, -2.83], ["Ga", 2.82, 0.06, 2.84], ["Ga", -2.84, -0.05, 2.82], ["Ga", 2.82, 2.84, 0.05], ["Al", -0.04, 2.85, -2.82], ["Ga", -2.83, 2.84, -0.04], ["Al", 0.04, -2.84, -2.83], ["Ga", 2.84, -2.84, -0.05], ["Ga", -2.84, -2.84, 0.07], ["Al", 0.03, 2.85, 2.84], ["Al", -0.05, -2.84, 2.85]]}}}, "notes": {"on all the methods": ["Charges from +4 to −2 were calculated, in a supercell of 48 atoms whose images lie 9.8 Å apart. There, at one mean-value k-point, away from Γ, VASP relaxed 58 defect structures with PBEsol, and then, with r²SCAN, the best at each charge that the defect held. A relaxation stops, often at its first step in the second functional, once it is predicted to gain under 4 meV more in the first or 8 meV in the second (16 after its first step), and that gain is counted. One that runs out of steps may have up to 50 meV left. The size correction (after Kumagai and Oba) uses a static permittivity of 12.6. Of the structures in PBEsol, 32 began from random distortions, at charges of +1, 0, −1 and −2. Where PBEsol left other forms near the best there, the lowest few were relaxed in r²SCAN too. That stage found no clearly lower state that is counted.", "With r²SCAN, VASP also ran the states that are stable or nearly so in a larger supercell, of 96 atoms whose images lie 13.9 Å apart, but at a charge of 0, a filled level lies too near an empty one there to be sure that it holds its electrons. So they all keep the first cell's energies, of which that state's is less sure than usual.", "An electron that might trap itself beside it wasn't sought.", "Only the nearest neighbours are listed, so longer bonds may be left out.", "Every value leaves out spin–orbit coupling, which in r²SCAN narrows the host's gap by 0.10 eV (8%). It is strong in the 5d shell of Au, so any level or spin that involves that shell is less sure.", "The host was relaxed with its symmetry kept. On a coarser k-mesh that both codes took, VASP's gap with the supercell's PAW files differs from our DFT code's in HSE06 by −0.017 eV (−1.0%), and in DD-RSH-CAM by −0.084 eV (−4.5%). The conduction-band bottom is set by our DFT code's gap, so depths below it from VASP's cells would change by as much against VASP's own.", "DD-RSH-CAM's share of exact exchange comes from the electronic permittivity in r²SCAN, and wasn't made self-consistent. Fitted to the screening in the random-phase approximation on r²SCAN's bands, its inverse range is 1.20 Å⁻¹.", "The search can still miss a lower structure. In 91 settled defects of a random sample, twelve further random starting structures at each charge that they held lowered the least energy at some Fermi level by over 0.1 eV in 11, in r²SCAN's first supercell. The median of those falls was 0.4 eV (17% of the gap), and the largest 1.9 eV. Counting unstable charges too, 27 of 424 states fell by over 0.1 eV. This record's values include no such further random structures.", "These energies are the first supercell's alone, at one k-point. ", "To scale any error here, 0.1 eV is 6% of this crystal's gap in HSE06. The tests and other runs of ours that the methods' notes cite mostly used earlier builds of the programs."], "on r²SCAN": ["Aligned by the mean electrostatic potential, HSE06's valence-band top lies 0.18 eV below r²SCAN's, and its conduction-band bottom 0.21 eV above r²SCAN's, whose gap is 1.28 eV with the supercell's settings. Unless it is said below, a deep level stays put while those edges move, so its depth changes by that edge's shift.", "No positive state was found to be stable in the gap (though the crossing (+1/0) lies only 0.06 eV inside the valence band).", "At a charge of 0, it has 4 As at 2.51 Å, where Ga had 4 As at 2.46 Å. At a charge of −1, with one unpaired electron, it has 4 As at 2.52 Å, where Ga had 4 As at 2.46 Å. At a charge of −2, it has 4 As at 2.51 Å, where Ga had 4 As at 2.46 Å.", "These energies put the crystal 3 meV per atom above its competing phases of other formulas, which is within the functional's error, so it is taken as level with them, which narrows the chemical potentials' range or fixes them.", "At a charge of −2 the defect can capture a hole from the valence-band top, which frees 0.86 eV. The atoms then move, by 2.6 amu^½ Å in mass-weighted distance, and give 0.15 eV to phonons, so the emission peaks at 0.71 eV. Of that relaxation, 0.04 eV is the correction for the cell's size, mostly for the ions' polarisation beyond it. The motion and its forces are only those within the cell. By the forces that set off that motion, the phonons' mean energy is 21 meV, and so the Huang–Rhys factor is 7.2. That makes the band 0.13 eV wide at half its height in the cold, and 0.21 eV at 300 K. The two states' parabolas cross 0.83 eV up, which is the classical barrier to capture without light. Any error in HSE06's gap passes into these energies. Stiff modes rule the phonons' mean energy, so the Huang–Rhys factor is a lower bound. This isn't the light of a transition within Au's own d or f shells, which wasn't calculated. In our tests of an earlier version of this method in GaN, emission peaks were 0.15 to 0.9 eV too low, or 4 to 26% of its gap. This capture's relaxation rests on one k-point in the first supercell, and has no usable check on more. ", "Where Au has a partly filled d or f shell, its levels are less sure, since r²SCAN misplaces such a shell. The spin isn't settled, since with two unpaired electrons the charge of 0 lies only about 0.01 eV higher than with none. No sure result came of the search for a distortion that traps a hole at a charge of 0, so a lower state at a charge of +1 may have been missed.", "These numbers aren't settled, and are only for information. With the Fermi level at the valence-band top, the formation energy came out at 4.41 eV at a charge of +4 and 2.54 eV at +2.", "With the Fermi level at the valence-band top, the formation energy is 3.54 eV at a charge of +3. By these runs that charge is never stable, and in a larger cell the defect may not keep it.", "With the Fermi level less than 0.12 eV below the conduction-band bottom its energy is below zero, so it would form until it had pushed the Fermi level back.", "The chemical potentials rest on energies at 0 K in r²SCAN, by our DFT code, of the elements, the host and any competing phases, each relaxed within its symmetry and searched for lower magnetic states in small cells. Those phases were picked from lists of known and predicted crystals by earlier calculations and learned potentials' estimates, so one may have been missed. Unmeasured cells that seem to be only the host with a little of the guest weren't counted.", "The potentials depend on a compound of which our lists have no measured structure. If it isn't really so stable, the defect would usually cost less."], "on HSE06": ["Our DFT code then relaxed the perfect cell and nine of the defect's structures in HSE06, on the same lattice. The perfect cell's atoms hardly moved. The valence-band top and the gap of 1.67 eV are HSE06's by our DFT code for the crystal's own cell, whose atoms were relaxed likewise, but on a k-mesh and with its symmetry kept. That hardly changed the gap.", "At each structure's end our DFT code searched for a lower electronic state, with the net spin free. The atoms were held in that search, so it can miss a state that is lower only once they have moved. For the states that count it found none more than 0.03 eV lower.", "As the Fermi level rises through the gap, the defect's charge goes from 0 to −1, then −2. (0/−1) lies 0.40 eV above the valence-band top and 1.27 eV below the conduction-band bottom. (−1/−2) lies 0.81 eV above the valence-band top and 0.86 eV below the conduction-band bottom. No positive state was found to be stable in the gap (though the crossing (+1/0) lies only 0.11 eV inside the valence band).", "Counting from the valence-band top, the study from r²SCAN's energies, in the same gap, has (0/−1) at 0.44 eV; (−1/−2) at 0.86 eV.", "At a charge of 0, it has 4 As at 2.51 Å, where Ga had 4 As at 2.46 Å. At a charge of −1, with one unpaired electron and 67% of the atoms' spin on one Au and four As, it has 4 As at 2.52 Å, where Ga had 4 As at 2.46 Å. At a charge of −2, it has 4 As at 2.51 Å, where Ga had 4 As at 2.46 Å.", "The defect's own relaxation in HSE06 gained 0.01 eV at +4, 0.01 eV at +3, 0.00 eV at +2, 0.00 eV at +1, 0.00 eV at 0, 0.00 eV at −1 and 0.00 eV at −2.", "At a charge of −1 the defect can capture an electron from the conduction-band bottom, which frees 0.86 eV. The atoms then move, by 2.8 amu^½ Å in mass-weighted distance, and give 0.18 eV to phonons, so the emission peaks at 0.69 eV. Of that relaxation, 0.04 eV is the correction for the cell's size, mostly for the ions' polarisation beyond it. The motion and its forces are only those within the cell. By the forces that set off that motion, the phonons' mean energy is 24 meV, and so the Huang–Rhys factor is 7.6. That makes the band 0.15 eV wide at half its height in the cold, and 0.23 eV at 300 K. The two states' parabolas cross 0.66 eV up, which is the classical barrier to capture without light. Any error in HSE06's gap passes into these energies. Stiff modes rule the phonons' mean energy, so the Huang–Rhys factor is a lower bound. This isn't the light of a transition within Au's own d or f shells, which wasn't calculated. This hybrid's light, as it's calculated here, wasn't checked against measurement. This capture's relaxation rests on one k-point in the first supercell, and has no usable check on more. ", "Where Au has a partly filled d or f shell, its levels are less sure, since its starting structures and spins come from semilocal functionals, and a hybrid too can misplace such a shell. No sure result came of the search for a distortion that traps a hole at a charge of 0, so a lower state at a charge of +1 may have been missed."], "on DD-RSH-CAM": ["Our DFT code then relaxed the perfect cell and nine of the defect's structures in DD-RSH-CAM, on the same lattice. The perfect cell's atoms moved by up to 0.01 Å, which gained 0.01 eV, and the defect's structures were given the same moves beforehand. The valence-band top and the gap of 1.89 eV are DD-RSH-CAM's by our DFT code for the crystal's own cell, whose atoms were relaxed likewise, but on a k-mesh and with its symmetry kept. That widened the gap by 0.01 eV. DD-RSH-CAM's share of exact exchange falls from 100% at short range to 9% at long range, which is the inverse of the crystal's electronic permittivity, and is half way between at 0.4 Å.", "At each structure's end our DFT code searched for a lower electronic state, with the net spin free. The atoms were held in that search, so it can miss a state that is lower only once they have moved. For the states that count it found none more than 0.03 eV lower.", "As the Fermi level rises through the gap, the defect's charge goes from 0 to −1, then −2. (0/−1) lies 0.44 eV above the valence-band top and 1.45 eV below the conduction-band bottom. (−1/−2) lies 0.83 eV above the valence-band top and 1.06 eV below the conduction-band bottom. No positive state was found to be stable in the gap (though the crossing (+1/0) lies only 0.04 eV inside the valence band).", "Counting from the valence-band top, the study from r²SCAN's energies, in HSE06's gap of 1.7 eV, has (0/−1) at 0.44 eV; (−1/−2) at 0.86 eV. That puts (0/−1) 1.23 eV and (−1/−2) 0.81 eV below HSE06's conduction-band bottom.", "At a charge of 0, it has 4 As at 2.51 Å, where Ga had 4 As at 2.46 Å. At a charge of −1, with one unpaired electron and 67% of the atoms' spin on one Au and four As, it has 4 As at 2.52 Å, where Ga had 4 As at 2.46 Å. At a charge of −2, it has 4 As at 2.51 Å, where Ga had 4 As at 2.46 Å.", "The defect's own relaxation in DD-RSH-CAM gained 0.01 eV at +4, 0.01 eV at +3, 0.00 eV at +2, 0.00 eV at +1, 0.00 eV at 0, 0.00 eV at −1 and 0.00 eV at −2.", "At a charge of −1 the defect can capture an electron from the conduction-band bottom, which frees 1.06 eV. The atoms then move, by 2.8 amu^½ Å in mass-weighted distance, and give 0.18 eV to phonons, so the emission peaks at 0.88 eV. Of that relaxation, 0.04 eV is the correction for the cell's size, mostly for the ions' polarisation beyond it. The motion and its forces are only those within the cell. By the forces that set off that motion, the phonons' mean energy is 24 meV, and so the Huang–Rhys factor is 7.5. That makes the band 0.15 eV wide at half its height in the cold, and 0.23 eV at 300 K. The two states' parabolas cross 1.1 eV up, which is the classical barrier to capture without light. Any error in DD-RSH-CAM's gap passes into these energies. Stiff modes rule the phonons' mean energy, so the Huang–Rhys factor is a lower bound. This isn't the light of a transition within Au's own d or f shells, which wasn't calculated. This hybrid's light, as it's calculated here, wasn't checked against measurement. This capture's relaxation rests on one k-point in the first supercell, and has no usable check on more. ", "Where Au has a partly filled d or f shell, its levels are less sure, since its starting structures and spins come from semilocal functionals, and a hybrid too can misplace such a shell. No sure result came of the search for a distortion that traps a hole at a charge of 0, so a lower state at a charge of +1 may have been missed."]}, "run_times": ["HSE06 single point, with a search for lower states, in our DFT code, 2 runs (48 atoms): 83 to 146 s each on 8 vCPUs (AMD EPYC).", "HSE06 relaxation, with a search for lower states, in our DFT code, 10 runs (48 atoms): 74 to 1,145 s each on 8 vCPUs (AMD EPYC, Intel Xeon).", "HSE06 band edges of the host in our DFT code, 2 runs (8 atoms): 8 to 12 s each on 16 vCPUs (AMD EPYC).", "HSE06 relaxation of the host's own cell in our DFT code (8 atoms): 14 s on 8 vCPUs (AMD EPYC).", "DD-RSH-CAM single point, with a search for lower states, in our DFT code, 2 runs (48 atoms): 133 to 524 s each on 8 vCPUs (Intel Xeon).", "DD-RSH-CAM relaxation, with a search for lower states, in our DFT code, 10 runs (48 atoms): 177 to 839 s each on 8 vCPUs (AMD EPYC, Intel Xeon).", "DD-RSH-CAM band edges of the host in our DFT code, 2 runs (8 atoms): 10 to 13 s each on 16 vCPUs (AMD EPYC).", "DD-RSH-CAM relaxation of the host's own cell in our DFT code (8 atoms): 29 s on 8 vCPUs (Intel Xeon).", "HSE06 single point of a reference in our DFT code, 2 runs (1 to 4 atoms): 9 to 31 s each on 8 vCPUs (AMD EPYC).", "r²SCAN single point, with a search for lower states, in our DFT code, 4 runs (48 atoms): 82 to 127 s each on 8 vCPUs (Intel Xeon).", "r²SCAN single point of a reference in our DFT code, 2 runs (1 to 4 atoms): 3 s each on 8 vCPUs (AMD EPYC).", "G₀W₀ of the host in our DFT code (8 atoms): 11 s on 16 vCPUs (AMD EPYC).", "G₀W₀ of a doped supercell in our DFT code, 2 runs (48 atoms): 68 to 149 s each on 16 vCPUs (AMD EPYC, Intel Xeon)."]}